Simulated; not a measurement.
{"film": "amorphous In–W oxide (In:W = 5:1)", "defect": "an oxygen vacancy", "series": "Oxygen vacancies in amorphous In–W oxide (In:W = 5:1), from site to site", "method": "Plane-wave PAW DFT in our DFT code, at the one k-point (¼, ¼, ¼) and at the film's own fixed lattice. r²SCAN found the structures, with the middle of a smooth cutoff at 330 eV in the searches and then at 540 eV. HSE06, DD-PBE0 and HISS are single points at those structures, at 510 eV. DD-PBE0 has 1/ε∞ = 0.258 of exact exchange, by the film's calculated ε∞, and HISS is a double range-separated hybrid. An even number of electrons was relaxed without spin, and then tested for a lower magnetic state in r²SCAN, but in the hybrids' single points only at saddles with a narrow gap, and where W has about a fifth or more of r²SCAN's highest filled level. \"HSE06, relaxed\" is no single point, but has each structure converged again in HSE06. At each charge DFT relaxed starting structures about the site, and for a full shell that stayed there a learned potential proposed more. The lowest form at the site was taken, which needn't be the lowest in the cell. Where hops were searched, it then settled, step by step, into any lower minimum that it reaches with its electrons kept, either over less than 0.2 eV or, if that minimum is no hop away, by a way no higher than its lowest hop. Values are for the settled form unless they say otherwise. No search was made for single electrons on one or two W ions, which r²SCAN may not hold. A vacancy lies at that O site of the perfect film which is left over when all O are matched to those by the least movement, so it can move while trapped electrons stay on some of the same metals. An ionised one often settles at another site, and its main level then includes that move. Annealing, which wasn't done, would let an ionised one find lower sites and the glass close up further about it, and so raise its levels. Where no other start held two electrons, some moved metals or an O by 1 to 3 Å to make room for them, and how fast such a form arises is unknown. A formation energy has the Fermi level at the conduction edge, counts O from ½O₂ and H from ½H₂ at rest, and has Kumagai and Oba's correction for a charge's images. A level (q/q′) is the Fermi level at which those charges tie. Levels are counted from the same method's conduction edge in the perfect cell, with its atoms at rest, so a negative one is in the gap and a positive one in the band. That edge is at Γ, from a 2×2×2 mesh. Electrons that spread over more than a quarter of the atoms are the band's, and give no value. Atoms' shares and charges, lengths and harmonic wavenumbers are r²SCAN's. A free energy adds the ideal gas and three modes for each atom that comes or goes, and no other change in the film's vibrations or edges. To see whether the glass itself had relaxed, each full shell's form was undone, with any missing O put back in the best of up to 25 holes. A form one hop away wasn't, and may include such a gain. It's the end of one of the lowest few hops, and others may end lower. A metal counts as bonded to O and to H within 2.65 and 2.45 Å for In and 2.55 and 2.25 Å for W. A bond to O is broken or made if it passes that by 0.15 Å on both sides. Coordinates are in Å from the O, the vacant site, the H or the middle of two H.", "film's_making": "The film is modelled by 6 cubic and periodic cells of 165 atoms, with no surface and no hydrogen of their own. They're fully oxidised (In at +3, W at +6), so no cation dopes them, and they have no carriers. A learned potential cooled each from a melt, at 30 K/ps from 1,900 to 700 K, at no pressure. Its cations began mixed at random, and cells so small can't show whether they would separate. r²SCAN relaxed the cells to zero pressure, though a cube keeps a shear stress, mostly of 1 to 2 GPa, and aged them: it put a vacancy (neutral, and +2) or a proton at each O, or a hydride beside each metal atom, relaxed, undid that and relaxed again, and kept forms that were over 0.04 eV lower with no O–O or metal–metal bond. A wider search can still find lower ones. A sputtered or ALD film isn't made so, and its structure may differ.", "known_errors": "A random sample of defects was repeated, across some tens of amorphous oxides of In or Sn with various other cations. At the same structures, 34 r²SCAN levels differed in VASP by 0.03 eV, and 70 formation energies by 0.05 (root mean squares; 2 and 4% of the gap). From each method's conduction edge, 136 levels lay on average 0.53 eV higher in r²SCAN than in the RPA with G₀W₀'s edge, and 0.38 higher in HSE06 (20 and 14% of G₀W₀'s gap). DD-PBE0's and HISS's differed from the RPA's by 2 and 4% of it (root mean squares), though their gaps are 19 and 23% wider. None of those was a one-electron level, or that of a hydroxyl's own search. The following tests are of the same methods in amorphous In–Ga–Zn oxides, and not in this film. At 34 sites r²SCAN's search was repeated with twice the effort and another seed. Of their 60 forms, 49 kept their energy within 0.05 eV. Seven came out lower, by up to 0.4 eV (about 30% of r²SCAN's gap), and four higher, by up to 0.75. Forms in five compositions were relaxed again in cells eight times as large, in r²SCAN at the lower cutoff and with no new search. Some bare vacancies then gave their electrons to the band, and fell by 0.4 to 1.5 eV (30% of r²SCAN's gap or more), so the small cell can hold forms that a film wouldn't. They were all three neutral ones whose filled level lay within 0.3 eV of the conduction edge, three of 13 from there to 0.7, and seven of nine at +1 within 0.6, but none of 13 deeper forms. With electrons kept at the defect, 39 levels moved by 0.05 eV (root mean square; 4% of that gap), and 81 formation energies by 0.06, but 20 others, in which more than five atoms move over 0.5 Å, by 0.18 (15%). Where the ionised vacancy barely stays at its site, how far it settles depends on the search. ", "lab_check": "Nothing that this method gives for defects in this film has been checked against measurements. Against six measured amorphous oxides with Sn or Mg, HSE06's gaps were on average 31% too narrow, and HISS's and DD-PBE0's 12 and 15% off (root mean squares). What follows is of the same method in oxides of In, Ga and Zn alone. We found no measured thermodynamic level or formation energy of this defect in an amorphous film, so those and their trends with composition are unchecked. In crystalline ZnO, each method makes the vacancy deep, with no stable +1 charge, as is observed. Its filled level's depth there was 32% (1.0 eV) less than its absorption peak's energy in HSE06, which misses our bar of 0.8 eV, and 9 to 11% less in DD-PBE0 and HISS. With no bar set, 53 neutral vacancies' filled levels in amorphous InGaZnO₄ were compared with the mean optical depths of states in two sorts of transistor, which were put down to vacancies only by comparison with DFT. On average HSE06's were 17 and 31% too shallow, DD-PBE0's 36 and 13% too deep, and HISS's within 15%. HSE06's gap of amorphous InGaZnO₄ is 21% under measured ones, and DD-PBE0's and HISS's are 8 to 9% over.", "cell": {"atoms": "In50 W10 O105", "side_Å": 13.11, "film's_density_g/cm³": 6.73}, "site": "cell 1, site 86 (In4), an O that was chosen at random, apart from its cell's others", "that_O_in_the_perfect_film": {"its_metals_(and_how_many_O_each_has)": "In at 2.04 Å (5 O), In at 2.13 Å (6 O), In at 2.23 Å (6 O), In at 2.28 Å (6 O)", "Bader_charge_e": -1.31, "electron's_potential_energy_over_the_mean_at_O_eV": 0.47, "atoms_within_3.5_Å_xyz": "O 0.00 0.00 0.00; In -0.37 -1.67 1.11; In -1.67 1.28 0.31; In -0.26 -0.03 -2.21; In 1.71 1.48 -0.32; O -0.23 2.05 -1.29; O -2.39 -0.59 1.30; O 1.92 0.17 -2.04; O 1.05 -2.68 -0.10; O -2.45 0.25 -1.67; O 2.94 0.05 0.53; O 1.13 2.49 1.40; O 0.15 -0.86 2.96; In 2.77 -1.51 -0.85; In 0.37 1.35 2.99; O -0.66 -2.03 -2.59; O -1.79 -2.89 0.11; O -1.51 2.11 2.29"}, "cell's_gap_eV": {"r²SCAN": 1.65, "HSE06": 2.64, "DD-PBE0": 3.43, "HISS": 3.56, "HSE06, relaxed": 2.67}, "calculated_static_permittivity_in_the_correction": 15.1, "charges": [{"charge": "+2", "starting_structures": "29, of which 3 went to another place or bonding", "has_settled_at_another_O_site": {"its_metals_(and_how_many_O_each_has)": "In at 2.03 Å (6 O), In at 2.25 Å (6 O), In at 2.28 Å (6 O), In at 2.28 Å (6 O)", "Bader_charge_e": -1.27, "electron's_potential_energy_over_the_mean_at_O_eV": 0.45}, "from_the_chosen_site_Å": 2.43, "film's_change": {"furthest_move": "In by 2.23 Å", "move_over_0.5_Å": "2 In and 5 O", "bonds_broken": "8 In–O", "bonds_made": "6 In–O"}, "atoms_within_3.5_Å_xyz": "O -0.05 -1.60 1.12; In -0.06 1.81 -1.04; O 1.73 0.66 -1.03; In 2.01 -0.53 0.90; In -0.11 -2.27 -0.99; O -2.36 0.84 0.93; O -1.87 1.00 -1.88; O 1.21 0.51 2.52; In -1.86 -0.78 2.11; O 2.03 -2.03 -0.74; O -2.22 -1.92 -0.50; O 0.78 2.90 0.56; O 0.35 -1.42 -2.99", "formation_energy_eV": {"r²SCAN": 2.91, "HSE06": 2.79, "DD-PBE0": 3.51, "HISS": 3.51, "HSE06, relaxed": 2.86}, "of_which_the_images'_correction_in_r²SCAN_eV": 0.27, "formation_energy_at_the_chosen_site,_before_it_settles_eV": {"r²SCAN": 3.54, "HSE06": 3.62, "DD-PBE0": 4.35, "HISS": 4.62, "HSE06, relaxed": 3.69}}, {"charge": "+1", "starting_structures": "3, of which 2 gave electrons to the conduction band", "trapped_electrons": {"of_the_highest_filled_level": "In with 4 O has 7% (and gains 0.17 e), In with 5 O has 5% (and gains 0.10 e)", "closest_of_those_metals": "In–In at 3.47 Å, against 3.32 in the perfect film"}, "film's_change": {"furthest_move": "O by 0.38 Å"}, "trapped_electrons'_Kohn–Sham_level_eV": {"HSE06": -0.42, "DD-PBE0": -1.04, "HISS": -0.55, "HSE06, relaxed": -0.91}, "formation_energy_eV": {"HSE06": 3.45, "DD-PBE0": 3.87, "HISS": 4.37, "HSE06, relaxed": 3.43}, "of_which_the_images'_correction_in_r²SCAN_eV": 0.12}, {"charge": "0", "starting_structures": "33", "trapped_electrons": {"of_the_highest_filled_level": "In with 4 O has 19% (and gains 0.63 e), In with 5 O has 8% (and gains 0.25 e)", "closest_of_those_metals": "In–In at 2.98 Å, against 3.32 in the perfect film"}, "film's_change": {"furthest_move": "In by 0.45 Å"}, "atoms_within_3.5_Å_xyz": "In -0.32 -1.30 0.82; In -1.68 1.31 0.37; O -0.18 1.90 -1.14; In -0.28 -0.03 -2.29; In 1.87 1.58 -0.36; O 1.88 0.16 -2.01; O -2.47 -0.51 1.28; O 1.03 -2.64 -0.18; O 2.79 -0.01 0.59; O 0.11 -0.79 2.85; O -2.45 0.25 -1.71; O 1.18 2.48 1.38; In 2.78 -1.52 -0.87; O -1.80 -2.80 0.11; In 0.39 1.41 3.00; O -0.66 -2.03 -2.62", "trapped_electrons'_Kohn–Sham_level_eV": {"r²SCAN": -0.49, "HSE06": -0.89, "DD-PBE0": -1.58, "HISS": -1.2, "HSE06, relaxed": -1.05}, "formation_energy_eV": {"r²SCAN": 3.22, "HSE06": 2.96, "DD-PBE0": 3.0, "HISS": 3.5, "HSE06, relaxed": 2.94}, "a_lower_form_one_hop_away": {"hop": "the vacancy moves", "barrier_in_r²SCAN_eV": 0.28, "formation_energy_eV": {"r²SCAN": 2.96, "HSE06": 2.55, "DD-PBE0": 2.58, "HISS": 2.8, "HSE06, relaxed": 2.56}}}], "level_(+2/0)_from_the_conduction_edge_eV": {"r²SCAN": 0.16, "HSE06": 0.08, "DD-PBE0": -0.25, "HISS": -0.01, "HSE06, relaxed": 0.04}, "that_level_with_the_lower_forms_one_hop_away_eV": {"r²SCAN": 0.03, "HSE06": -0.12, "DD-PBE0": -0.46, "HISS": -0.36, "HSE06, relaxed": -0.15}, "stable_charge_at_the_conduction_edge,_before_any_hop": {"r²SCAN": "+2", "HSE06": "+2", "DD-PBE0": "0", "HISS": "0", "HSE06, relaxed": "+2"}, "those_methods_agree_on_it": false, "levels_with_every_charge_at_the_chosen_site_eV": {"(+2/0)": {"r²SCAN": -0.16, "HSE06": -0.33, "DD-PBE0": -0.67, "HISS": -0.56, "HSE06, relaxed": -0.37}, "(+2/+1)": {"HSE06": -0.17, "DD-PBE0": -0.48, "HISS": -0.25, "HSE06, relaxed": -0.26}, "(+1/0)": {"HSE06": -0.49, "DD-PBE0": -0.86, "HISS": -0.87, "HSE06, relaxed": -0.49}}, "correlation_energy_U_there,_the_second_electron's_level_less_the_first's_eV": {"HSE06": -0.32, "DD-PBE0": -0.39, "HISS": -0.62, "HSE06, relaxed": -0.23}, "notes": ["At charge +2, the film doesn't go back once the defect is undone, but in r²SCAN stays 0.21 eV over where it began.", "At charge +1, in r²SCAN, the electrons lie in the conduction band, so there is no value.", "At charge +1, in HSE06 and HISS, the highest filled level lies over the conduction edge or within 0.6 eV of it, so in a larger cell the band may take its electrons.", "In HSE06 and relaxed HSE06, the other charge is the stable one after that hop."], "note_on_the_runs": "A run of rough relaxations has up to four, with the time of all and the steps of the longest.", "run_times": ["rough r²SCAN relaxations of a search, in our DFT code, 30 runs (164 to 165 atoms): 100 to 3,235 s each on 4 vCPUs (AMD EPYC, Intel Xeon).", "relaxations with a learned potential, and not DFT, 2 runs (164 atoms): 7 to 8 s each on one shared H100.", "r²SCAN relaxation and single point, in our DFT code, 6 runs (164 to 165 atoms): 290 to 1,651 s each on 8 vCPUs (AMD EPYC, Intel Xeon).", "single points in HSE06, DD-PBE0, HISS, with the search for lower states, in our DFT code, 5 runs (164 to 165 atoms): 50 to 129 s each on one H100.", "HSE06 relaxation and single point, in our DFT code, 5 runs (164 to 165 atoms): 26 to 42 s each on one H100.", "the molecule O₂ in each method, in our DFT code (2 atoms): 322 s on 8 vCPUs (Intel Xeon).", "r²SCAN force constants by finite differences, in our DFT code (165 atoms): 270 s on 8 vCPUs (AMD EPYC).", "single points in r²SCAN, HSE06, DD-PBE0, HISS, with the search for lower states, in our DFT code (165 atoms): 172 s on one H100.", "single points in HSE06, with the search for lower states, in our DFT code (165 atoms): 47 s on one H100."]}